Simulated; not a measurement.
{"formula": "Cs3Rb2OsO6", "space_group": "C2/m", "property": "refractive index and optical absorption", "method": {"name": "r²SCAN by independent particles, moved to HSE06's gap, without excitons, local fields, phonons or spin–orbit coupling", "program": "dft", "known_error": "We have no test on magnets, and in our tests on 54 other crystals with direct gaps over 1.2 eV, it missed the refractive index measured below the gap by 3% on average."}, "notes": ["Spin–orbit coupling, which is left out, may change the gap and this spectrum.", "The onsets share the error of HSE06's gap. In our one test on a magnet of a 4d or 5d metal HSE06's gap was about 2 eV wider than the measured one, and in 44 magnetic insulators of 3d metals it missed by 0.7 eV on average.", "Coordinates of k are in the reciprocal axes of the conventional cell.", "The remaining notes are on the crystal's structure and ground state.", "The magnetic orders were compared without spin–orbit coupling, which is strong on Os, and can change which is lowest.", "r²SCAN can choose the wrong magnetic order, or give one to a crystal that really has none."], "caution": "Some of these results are doubtful; see the notes after them.", "structure": {"cell": {"a": 6.722, "b": 11.611, "c": 6.688, "beta": 109.36}, "sites": [["Cs", "2a", 0, 0, 0], ["Cs", "4g", 0, 0.3322, 0], ["Rb", "4h", 0, 0.1666, 0.5], ["Os", "2d", 0, 0.5, 0.5], ["O", "4i", 0.3273, 0, 0.6816], ["O", "8j", 0.1744, 0.3845, 0.6713]], "relaxed_in": "r²SCAN", "starting_structure": "a calculated one from the Alexandria database"}, "values": {"refractive_index_at_long_wavelengths": 2.25, "electronic_permittivity": 5.07, "refractive_index_at_589_nm": 1.86, "refractive_index_at_589_nm_by_polarisation": {"at 31° from a": 1.64, "at 28° from b": 1.9, "at 50° from c": 2.01}, "birefringence_at_long_wavelengths": 0.19, "birefringence_at_589_nm": 0.366, "abbe_number": null, "onset_of_direct_absorption_at_1_per_μm_eV": 1.38, "onset_above_band_gap_eV": 0.08, "onset_of_direct_absorption_at_10_per_μm_eV": 1.44, "direct_absorption_at_589_nm_per_μm": 0, "efficiency_of_an_ideal_solar_cell_0.5_μm_thick_by_direct_absorption_percent": 14.3}, "ground_state": {"method": "r²SCAN", "program": "dft", "energy_above_hull_meV_per_atom": 6, "magnetic_order": "ferromagnetic", "kind_of_order_is_decided_in_this_method": false}, "notes_on_the_results": {"notes": ["Every transition is moved up by 1.18 eV, which makes the least direct gap 1.38 eV, as in HSE06. The band gap in HSE06 is 1.30 eV, and without phonons nothing is absorbed between the two.", "The transition across r²SCAN's least direct gap, at a point near k = (0.3, 0.31, −0.32), is weak: its Kane energy 2|p|²/m is 0.05 eV, as a mean over polarisations. The first transition at that point whose mean Kane energy is 1 eV or more lies 2.78 eV higher. But absorption is strong just above that gap, so the transition across the least direct gap doesn't describe the edge.", "The polarisations' onsets lie close together: their spread, from where one reaches 1 per μm to where all do, is 0.05 eV.", "Up to 8 eV, the mean ε₂, smoothed by 0.1 eV, has peaks of 7.5 at 1.5 eV, 6.9 at 4.2 eV and 2.1 at 5.6 eV.", "The mean index rises by 0.5659 from 656 to 486 nm, for an Abbe number of 1.5, which doesn't count, since the crystal absorbs at or near those wavelengths.", "Sunlight (AM1.5G) offers 35.8 mA/cm² above the band gap of 1.30 eV, of which a film 500 nm thick on a mirror, with no reflection at its front, absorbs 15.8 by direct transitions. With only the radiative loss of a perfect absorber with that gap, a film's efficiency would be 14.3%. That is as uncertain as the absorption near the edge.", "The shift exceeds the gap that it corrects, so the strength of the absorption near the edge is uncertain. Where that absorption is strong, the index is uncertain too, even at long wavelengths. In a magnet one shift for all transitions is crude, and those within an ion's own shell, which colour many such crystals, are missing. Its magnetic order, with its orbitals, has less symmetry than the given structure, and so adds to any difference between polarisations. Domains, or warmth, would average that part out. If p, d or f levels of Os form a band edge, spin–orbit coupling mixes them, which can brighten a weak or forbidden transition, though not one that parity forbids.", "HSE06 can hold up moments and open a false gap in a compound of a 4d or 5d metal that is really a metal, as many ruthenates and molybdates are.", "The remaining notes are on the crystal's structure and ground state.", "The magnetic order is undecided, since an order that lay near or below parallel spins in rougher runs has no final run on this structure.", "A distortion to a lower symmetry strains the crystal by up to 0.4% and shifts atoms by up to 0.02 Å, which is averaged out in the structure that is given.", "Without a U, the gap in r²SCAN of a compound with moments on an open d shell can be several times too narrow."]}, "run_times": {"this_property": ["HSE06 single point with band energies (12 atoms, 3×3×3 k-mesh, bands at 11 k-points, spin-polarised): 41 s on 16 vCPUs (Intel Xeon).", "r²SCAN single point with independent-particle optics (12 atoms, 180 k-points, 102 bands, k·p interpolation between the k-points, spin-polarised): 65 s on 16 vCPUs (Intel Xeon).", "r²SCAN single point with independent-particle optics (12 atoms, 180 k-points, 1 k-point for the optics, 21 empty bands, spin-polarised): 88 s on 16 vCPUs (Intel Xeon).", "Together these used 52 vCPU-minutes."]}}